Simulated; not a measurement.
{"formula": "La2NiRh3Si4", "space_group": "P-4m2", "property": "Bader charges", "method": {"name": "r²SCAN, with Bader's analysis of the density", "program": "our DFT code", "known_error": "In our tests on over 100 crystals, our DFT code's and VASP's mean charges of an element differed by 0.01 e in the median, and by about 0.3 e at most, in perchlorates, where our DFT code's match a calculation with all the electrons."}, "notes": ["Sites are numbered by element in the order of the structure's list, and are given only where an element's atoms differ by 0.05 e or more.", "A Bader charge is not an oxidation state: in a salt it's usually smaller, and in an alloy it also counts how the atoms share the space.", "Our own script averages the atoms' charges, and gives any maximum of the density on a bond between two like atoms of a non-metal or metalloid to those atoms.", "Electrons between the atoms, as in an electride, count as an atom's unless the density has a maximum there."], "caution": "The crystal's structure or ground state is in some doubt; see the notes after the results.", "values": {"mean_charges_e": {"La": 1.57, "Ni": -0.33, "Rh": -1.26, "Si": 0.24}, "charges_of_unlike_sites_e": {"Rh1": -1.06, "Rh2": -1.35, "Si1": 0.4, "Si2": 0.41, "Si3": 0.07}, "mean_basin_volumes_Å3": {"La": 19.9, "Ni": 14.5, "Rh": 20.4, "Si": 14.5}}, "structure": {"cell": {"a": 4.194, "c": 9.855}, "sites": [["La", "2g", 0, 0.5, 0.2518], ["Ni", "1a", 0, 0, 0], ["Rh", "1b", 0.5, 0.5, 0], ["Rh", "2g", 0, 0.5, 0.6259], ["Si", "1c", 0.5, 0.5, 0.5], ["Si", "1d", 0, 0, 0.5], ["Si", "2g", 0, 0.5, 0.8772]], "relaxed_in": "r²SCAN", "starting_structure": "a calculated one from the Alexandria database"}, "ground_state": {"method": "r²SCAN", "program": "our DFT code", "energy_above_hull_meV_per_atom": 90, "magnetic_order": "antiferromagnetic", "kind_of_order_is_decided_in_this_method": false}, "notes_on_the_results": {"notes": ["The remaining notes are on the crystal's structure and ground state.", "The magnetic order is undecided, since the lowest states are too close to rank with confidence. Only some starts reach its moments, and DFT often gives such a metal moments that the real one lacks, so this one's may not be real."]}, "run_times": {"this_property": ["Our DFT code, r²SCAN single point with Bader charges (20 atoms, 288 k-points, spin-polarised): 48 s on 16 vCPUs (AMD EPYC)."]}}